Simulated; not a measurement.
{"formula": "C16H28Cl2F6P2Pd", "space_group": "P-1", "property": "Bader charges", "method": {"name": "r²SCAN+rVV10, with Bader's analysis of the density", "program": "our DFT code", "known_error": "In our tests on over 100 crystals, our DFT code's and VASP's mean charges of an element differed by 0.01 e in the median, and by about 0.3 e at most, in perchlorates, where our DFT code's match a calculation with all the electrons."}, "notes": ["Sites are numbered by element in the order of the structure's list, and are given only where an element's atoms differ by 0.05 e or more.", "A Bader charge is not an oxidation state: in a salt it's usually smaller, and in an alloy it also counts how the atoms share the space.", "Our own script averages the atoms' charges, and gives any maximum of the density on a bond between two like atoms of a non-metal or metalloid to those atoms.", "The remaining notes are on the crystal's structure and ground state.", "In a crystal of molecules, the gap in r²SCAN+rVV10 was typically 35 to 45% narrower than by G₀W₀ in our tests."], "structure": {"cell": {"a": 8.051, "b": 8.07, "c": 9.014, "alpha": 81.79, "beta": 77.78, "gamma": 70.93}, "sites": [["Pd", "1a", 0, 0, 0], ["C", "2i", 0.0883, 0.216, 0.6426], ["C", "2i", 0.068, 0.6578, 0.3381], ["C", "2i", 0.2158, 0.3752, 0.9086], ["C", "2i", 0.2436, 0.788, 0.6468], ["C", "2i", 0.3342, 0.2096, 0.8319], ["C", "2i", 0.3478, 0.8891, 0.6999], ["C", "2i", 0.4549, 0.2529, 0.6871], ["C", "2i", 0.4722, 0.7726, 0.8062], ["P", "2i", 0.195, 0.0829, 0.7959], ["H", "2i", 0.1296, 0.4639, 0.833], ["H", "2i", 0.133, 0.3439, 1.0142], ["H", "2i", 0.1617, 0.8666, 0.5642], ["H", "2i", 0.1555, 0.7445, 0.7426], ["H", "2i", 0.2995, 0.4459, 0.9351], ["H", "2i", 0.3379, 0.6719, 0.5936], ["H", "2i", 0.3774, 0.3301, 0.6008], ["H", "2i", 0.3962, 0.731, 0.9123], ["H", "2i", 0.4164, 0.1229, 0.9115], ["H", "2i", 0.4276, 0.939, 0.6007], ["H", "2i", 0.4406, 0.1619, 0.1658], ["H", "2i", 0.4427, 0.3446, 0.2507], ["H", "2i", 0.4689, 0.6692, 0.2853], ["H", "2i", 0.4484, 0.8646, 0.3611], ["Cl", "2i", 0.19, 1.0011, 0.1589], ["F", "2i", 0.1721, 0.1875, 0.497], ["F", "2i", 0.1461, 0.5628, 0.4497], ["F", "2i", 0.1637, 0.6123, 0.2049]], "relaxed_in": "r²SCAN+rVV10", "starting_structure": "a measured one from the Crystallography Open Database"}, "values": {"mean_charges_e": {"Pd": 0.36, "C": 0.03, "P": 1.78, "H": 0.03, "Cl": -0.55, "F": -0.67}, "charges_of_unlike_sites_e": {"C1": 0.16, "C2": 1.18, "C3": -0.02, "C4": -0.01, "C5": -0.51, "C6": -0.53, "C7": -0.01, "C8": -0.03, "H1": 0.0, "H2": 0.04, "H3": 0.03, "H4": 0.03, "H5": 0.02, "H6": 0.01, "H7": 0.01, "H8": 0.02, "H9": 0.06, "H10": 0.03, "H11": 0.04, "H12": 0.02, "H13": 0.02, "H14": 0.02}, "mean_basin_volumes_Å3": {"Pd": 21.1, "C": 9.1, "P": 10.1, "H": 6.7, "Cl": 29.8, "F": 15.5}}, "ground_state": {"method": "r²SCAN+rVV10", "program": "our DFT code", "energy_above_hull_meV_per_atom": 191, "magnetic_order": "none"}, "notes_on_the_results": {"notes": ["The basins leave out 2% of the cell, where the density is under 0.001 electrons per bohr³.", "The remaining notes are on the crystal's structure and ground state.", "Its volume ends 6% smaller than in the measured structure from which it began. The calculation leaves out thermal and zero-point expansion."]}, "run_times": {"this_property": ["Our DFT code, r²SCAN+rVV10 single point with Bader charges (55 atoms, 80 k-points): 16 s on 16 vCPUs (AMD EPYC)."]}}